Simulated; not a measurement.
{"formula": "Na4Ra3Sb4", "space_group": "Immm", "property": "electric field gradients and quadrupole couplings", "method": {"name": "r²SCAN+rVV10", "program": "dft", "known_error": "In our tests on 74 crystals, 83 quadrupole couplings of various elements lay typically 10% from the measured ones, and within 25% four times in five, though small ones can be far off."}, "notes": ["The gradients are for atoms at rest. Vzz is the tensor's principal value of largest size. A coupling is the size of eQVzz/h, for the isotope's tabulated quadrupole moment Q (Stone, IAEA, INDC(NDS)-0833, 2021). A site's number counts its element's sites in the structure's order.", "Spin–orbit coupling is left out, which can move the gradients at and beside Sb. In our tests it moved some heavy elements' by next to nothing, and Bi's in Bi₂Se₃ by over half.", "We haven't compared a gradient at Ra1 and Ra2 with measurement, so the known error doesn't cover it.", "The remaining notes are on the crystal's structure and ground state.", "Nearly all the compounds of Ra from which the hull is built are copies of like elements' compounds, so a missing competing phase is likelier than usual."], "caution": "Some of these results are doubtful; see the notes after them.", "values": {"sites": {"Na": {"Vzz_1e21_V_per_m2": -0.3, "asymmetry": 0.8, "isotope": "23Na", "quadrupole_coupling_size_MHz": 0.745, "highest_NQR_line_MHz": 0.411}, "Ra1": {"Vzz_1e21_V_per_m2": 20.1, "asymmetry": 0.9}, "Ra2": {"Vzz_1e21_V_per_m2": 12.4, "asymmetry": 0.43}, "Sb1": {"Vzz_1e21_V_per_m2": 44.7, "asymmetry": 0.01, "Vzz_axis": "along b (towards a neighbouring Sb)", "isotope": "121Sb", "quadrupole_coupling_size_MHz": 587, "highest_NQR_line_MHz": 176}, "Sb2": {"Vzz_1e21_V_per_m2": 4.68, "asymmetry": 0.16, "Vzz_axis": "along b", "isotope": "121Sb", "quadrupole_coupling_size_MHz": 61.5, "highest_NQR_line_MHz": 18.4}}}, "structure": {"cell": {"a": 5.29, "b": 8.16, "c": 17.421}, "sites": [["Na", "8l", 0, 0.3022, 0.3246], ["Ra", "2a", 0, 0, 0], ["Ra", "4j", 0.5, 0, 0.3706], ["Sb", "4h", 0, 0.1764, 0.5], ["Sb", "4i", 0, 0, 0.2106]], "relaxed_in": "r²SCAN+rVV10", "starting_structure": "a guess, made by putting other elements into another crystal's structure, with its cell estimated from like compounds, by learned potentials and a fit to DFT's volumes"}, "ground_state": {"method": "r²SCAN+rVV10", "program": "dft", "energy_above_hull_meV_per_atom": 0, "magnetic_order": "none"}, "notes_on_the_results": {"notes": ["By Löwdin's projections, Sb1's p orbital along the axis of Vzz holds 0.94 electrons, and the two across it 1.45 each on average; Sb2's p orbital along the axis of Vzz holds 1.44 electrons, and the two across it 1.47 each on average. These counts move charge from anions to cations, so they compare only between sites with like neighbours, and to about 0.03 electron. In our tests such counts followed large changes of a gradient, but not always those of about 10%.", "Where the asymmetry is near 1, Vzz's sign and axis say little.", "The remaining notes are on the crystal's structure and ground state.", "In r²SCAN+rVV10, a gap as narrow as this crystal's is often half the real one, or less."]}, "run_times": {"this_property": ["r²SCAN+rVV10 single point with electric field gradients (11 atoms, 120 k-points): 58 s on 4 vCPUs (Intel Xeon).", "r²SCAN+rVV10 single point (11 atoms, 120 k-points): 81 s on 4 vCPUs (Intel Xeon).", "Together these used 9.3 vCPU-minutes."]}}